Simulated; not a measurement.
{"formula": "Ti2InC", "space_group": "P6_3/mmc", "property": "the optical frequencies, with the atoms that move in each", "method": {"name": "lattice dynamics at Γ, starting from the crystal as relaxed in r²SCAN+rVV10", "program": "our DFT code", "run_in": "r²SCAN+rVV10", "as_run": ["Our DFT code calculated the vibrations at Γ from displacements in r²SCAN+rVV10, for the relaxed crystal."], "in_general": "The harmonic frequencies at the zone centre of the primitive cell are calculated in the ground state's own method and magnetic order, for a metal or an insulator. They leave out the longitudinal shift, anharmonicity and the rest of the zone, so they can't show that a crystal is stable. Against 15 or more crystals' measurements, r²SCAN's and HSE06's highest frequency was typically 2 or 3% off, more if soft. Our DFT code gives the force constants, or VASP the forces on displaced atoms, from which our own scripts take them. The scripts impose the crystal's symmetry and the acoustic sum rule, and find the modes."}, "notes": ["Our DFT code calculated the vibrations at Γ from displacements in r²SCAN+rVV10, for the relaxed crystal."], "structure": {"cell": {"a": 3.124, "c": 14.088}, "sites": [["Ti", "4f", "1/3", "2/3", 0.5788], ["In", "2c", "1/3", "2/3", 0.25], ["C", "2a", 0, 0, 0]], "relaxed_in": "r²SCAN+rVV10", "starting_structure": "a calculated one from the Materials Project"}, "values": {"lowest_optical_vibration_at_Γ_in_cm⁻¹": 68, "highest_vibration_at_Γ_without_the_longitudinal_shift_in_cm⁻¹": 639}, "notes_on_the_results": {"notes": ["Optical vibrations at Γ in cm⁻¹, each with the element that has the largest share of its kinetic energy: 68 (×2, 100% In), 88 (×2, 89% Ti), 101 (×2, 48% In), 131 (98% In), 150 (90% Ti), 202 (48% In), 263 (×2, 100% Ti), 267 (×2, 100% Ti), 373 (100% Ti), 384 (98% Ti), 585 (89% C), 595 (90% C), 638 (×2, 89% C), 639 (×2, 89% C).", "Each element's frequency in cm⁻¹, if one of its atoms moved in every primitive cell, all in step, with the other atoms held, as a root mean square over sites and directions: Ti 270, In 100 and C 589. That leaves out the forces between an atom and its own copies, the nearest 3.1 Å away, so an atom that moved alone could be far faster. The root mean square of all the frequencies at Γ, with the three acoustic ones as zero, is 355 cm⁻¹."]}, "run_times": {"this_calculation": ["Our DFT code, r²SCAN+rVV10 finite-difference Γ-point phonons with their ground state (8 atoms, 1,024 k-points): 1.9 min on 16 vCPUs (Intel Xeon)."]}}